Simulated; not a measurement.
{"formula": "Y2ScPd", "space_group": "P4/mmm", "property": "plasma frequency and Fermi velocity", "method": {"name": "r²SCAN", "program": "The DFT code and BoltzTraP2 26.3.1", "known_error": "In our tests on 28 metals, its plasma frequencies missed the measured ones by 13% in the median and were mostly too high, most of all in the magnets Fe and FeSn, at 1.7 and 2.6 times the measured."}, "notes": ["BoltzTraP2 interpolated the bands from 455 irreducible k-points. The sums over the Fermi surface are at 300 K, without spin–orbit coupling. The plasma frequency is Drude's, unscreened. All electrons are taken to have one mean free path λ, which isn't calculated. Correlations that make electrons heavier are left out.", "These are the figures of the magnetic order that is given, and can change much with that order.", "The remaining notes are on the crystal's structure and ground state.", "r²SCAN can give a metal moments that are too large, or that the real one lacks, and can choose the wrong order."], "values": {"plasma_frequency_eV": 3.43, "rms_fermi_velocity_1e5_m_per_s": 3.89, "resistivity_times_mean_free_path_1e-16_ohm_m2": 17.4, "lowest_plasma_frequency_eV": 2.78, "highest_plasma_frequency_eV": 3.71, "resistivity_times_mean_free_path_along_best_axis_1e-16_ohm_m2": 15.3, "resistivity_times_mean_free_path_along_worst_axis_1e-16_ohm_m2": 24.1, "spin_polarisation_of_current_percent": 2}, "structure": {"cell": {"a": 3.537, "c": 8.186}, "sites": [["Y", "2g", 0, 0, 0.2934], ["Sc", "1c", 0.5, 0.5, 0], ["Pd", "1d", 0.5, 0.5, 0.5]], "relaxed_in": "r²SCAN", "starting_structure": "a calculated one from the Alexandria database"}, "ground_state": {"method": "r²SCAN", "program": "dft", "energy_above_hull_meV_per_atom": 98, "magnetic_order": "ferromagnetic"}, "notes_on_the_results": {"notes": ["The plasma frequency is 3.71 eV in the ab plane and 2.78 along c, with a root mean square of 3.43.", "The resistivity times λ is 15.3 × 10⁻¹⁶ Ω m² in the ab plane and 24.1 along c, with a harmonic mean of 17.4.", "The mean plasma frequency is 2.45 eV for the majority spin and 2.40 eV for the minority spin, which add in squares. In these sums the two spins have 0.47 and 0.29 states per eV and atom, with root-mean-square velocities of 3.53 and 4.42 × 10⁵ m/s. With one relaxation time, the current's spin polarisation is 2%, in favour of the majority spin."]}, "run_times": {"this_property": ["r²SCAN single point with band energies, 5 runs (4 atoms, 2,028 k-points, spin-polarised): from 11 s (bands at 75 k-points) to 28 s (bands at 192 k-points) on 16 vCPUs, summing to 94 s.", "BoltzTraP2, band interpolation and Boltzmann transport, 3 runs (4 atoms): from 6 s (9 bands, 75 irreducible k-points) to 6 s (10 bands, 455 irreducible k-points) on 4 vCPUs (AMD EPYC), summing to 18 s.", "Together these used 26 vCPU-minutes."]}}